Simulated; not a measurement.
{"material": "amorphous SiO₂/largely crystalline HfO₂ with an oxide layer of 50% Hg and 50% Ta", "family": "dipole layers between amorphous silica and largely crystalline hafnia", "design": {"dopant": "Hg", "codopant": "Ta", "share": 50}, "added_cations_1e14_per_cm2": {"Hg": 3.63, "Ta": 3.63}, "method": "Learned potentials made this structure. NEP89 quenched the two films, and PET-MAD relaxed them, and then, with every mass set to 25 u, melted the middle of the stack at 5000 K, held it at 3200 K for 4.5 ps, cooled it to 1400 K in 9 ps and then to 100 K, and relaxed it. r²SCAN at 500 eV (PAW, Γ point, dipole correction) then relaxed it for up to 12 steps, towards 0.12 eV/Å. Atoms tagged 0 stayed where the potentials put them, and those tagged 2 moved as one body. The undoped stacks' and crystalline oxides' values were calculated beforehand in the DFT code, with the same PAW files. A threshold shift is the vacuum step of a blank, which is the same stack with a layer of HfO₂, less this stack's.", "check_against_measurements": "This method missed its check: for six elements, differences between mean shifts were 0.32 V off, where 0.25 was allowed and predicting no change gives 0.44. That supports a large change's direction, and not its size. The other quantities are unchecked. No measured shift was compared for Hg.", "limits": "There is no silicon channel, gate metal or fixed charge, and the layer was put at the interface by hand. The potentials have no explicit long-range electrostatics. PET-MAD's energies favour large dipoles more than r²SCAN's do, so it probably exaggerates differences between layers. The slab's free faces can set its gap. The melt's height is fixed by an assumed volume for each oxide, which the added thickness mostly repeats.", "note": "This is one small glass. Its step scatters from glass to glass by 0.6 to 1.2 V, depending on the layer, so only the mean of many is a prediction. A state's shares are as the DFT code divides it among the atoms, and another division would give other shares.", "zero_of_the_shifts": "The blank only adds HfO₂ to HfO₂, which should shift nothing, yet its vacuum step lies 0.26 ± 0.05 V from that of the stack with no layer, for an unknown cause. So the zero of these shifts is unsure by about that much, and those from the blank were mostly more negative than the measured ones.", "r2SCAN": {"vacuum_step_hafnia_less_silica_eV": 0.943, "slab_gap_eV": 1.25, "highest_filled_state_shares": {"Si": 0.0, "O": 0.95, "Hf": 0.05, "Hg": 0.0, "Ta": 0.0}, "lowest_empty_state_shares": {"Si": 0.04, "O": 0.48, "Hf": 0.0, "Hg": 0.48, "Ta": 0.0}, "threshold_shift_V": -1.34, "largest_force_left_eV_per_angstrom": 0.075, "dopants": {"Hg": {"effective_coordination_number": 3.45, "oxygen_bond_angstrom": 2.207, "share_of_its_oxygens_on_Si": 0.5, "share_of_its_oxygens_on_Hf": 0.57}, "Ta": {"effective_coordination_number": 5.16, "oxygen_bond_angstrom": 1.947, "share_of_its_oxygens_on_Si": 0.27, "share_of_its_oxygens_on_Hf": 0.68}}, "Si_O_Si_bridges": 41, "oxygens_on_one_Si": 14, "O_O_bonds": 0}, "structure_from_the_learned_potentials": {"cell_angstrom": [10.5, 10.5, 30.0], "elements": "Si O O Si Si Si Si O O Si Si O Si O O O O O O Si O O Si O O O O Si O Si O Si O O O O O O Si O O O Si O Si O Si Si O Si O Si Si O O Si O O O O O O O Si O Si O O O O O O O O O O Hf O O O O O O Hf Hf O Hf Hf Hf Hf O Hf O O Hf Hf Hf O O O O O O Hf Hf O O O O O O O Hf O O Hf O O O O O Hf O Hf O O O O O O O Hf O Hf O Hf Hf O O O Hf O Hf Hf O O Hg O O Hg O Ta Hg O O Ta O Ta O Hg O O Ta O O O", "tags": "1110011111001010100011011001101010001010101110000111001010011011011101011112112112111111121112112111212211211121221112212111221212211211211122111111111111111111111111", "positions_angstrom": [[1.082, 1.808, 13.237], [4.811, 4.894, 10.234], [4.409, 7.27, 15.969], [3.596, 3.694, 6.47], [5.059, 10.08, 8.29], [7.26, 7.106, 10.944], [4.029, 5.95, 15.111], [0.503, 1.383, 11.761], [8.546, 4.038, 13.119], [1.194, 9.654, 15.06], [6.963, 6.134, 8.057], [6.933, 4.547, 8.348], [0.39, 10.468, 10.995], [4.485, 0.013, 5.079], [3.702, 8.333, 11.761], [4.47, 0.942, 7.593], [2.567, 2.402, 13.015], [0.477, 1.61, 7.737], [4.698, 9.013, 7.142], [1.615, 8.083, 6.928], [4.003, 6.51, 13.548], [1.749, 5.88, 10.954], [4.222, 6.594, 6.423], [10.332, 5.888, 9.166], [7.906, 3.52, 10.617], [10.227, 4.294, 7.079], [6.672, 10.283, 8.456], [3.455, 9.786, 11.014], [5.927, 6.94, 11.849], [5.058, 1.201, 6.076], [8.357, 5.998, 11.335], [3.952, 9.093, 5.678], [10.098, 0.051, 9.595], [4.401, 7.62, 5.142], [2.312, 8.982, 5.719], [0.42, 6.954, 6.856], [0.444, 5.353, 19.051], [8.428, 6.353, 7.354], [4.416, 3.475, 9.564], [5.656, 6.439, 7.165], [1.872, 9.839, 10.715], [4.059, 3.789, 8.017], [3.8, 2.138, 11.99], [3.36, 2.63, 10.477], [7.168, 3.218, 9.237], [4.502, 2.638, 5.626], [7.608, 0.792, 7.557], [0.862, 3.185, 7.554], [8.03, 2.126, 8.429], [8.582, 9.202, 12.475], [1.13, 0.428, 14.094], [0.755, 4.886, 10.066], [9.959, 5.845, 7.595], [2.048, 3.235, 6.454], [10.11, 9.445, 11.985], [10.395, 0.1, 7.99], [6.828, 7.037, 9.386], [1.39, 3.783, 8.98], [3.802, 5.15, 5.821], [4.297, 9.625, 9.634], [3.963, 0.492, 11.913], [8.996, 0.065, 7.128], [2.516, 5.58, 15.478], [4.838, 7.659, 12.784], [0.916, 9.347, 7.729], [8.764, 4.439, 11.602], [5.744, 2.54, 9.533], [7.832, 8.59, 11.18], [6.688, 1.162, 6.241], [10.329, 4.222, 11.202], [2.917, 7.122, 7.337], [5.482, 9.522, 16.405], [3.782, 7.617, 21.378], [0.928, 1.284, 18.249], [3.007, 10.024, 18.278], [6.756, 0.269, 24.921], [6.742, 5.23, 16.907], [10.353, 6.807, 17.048], [8.686, 6.046, 23.281], [1.569, 3.138, 20.123], [2.7, 9.484, 15.589], [9.95, 4.005, 22.539], [7.084, 6.691, 18.744], [7.729, 3.673, 19.571], [9.24, 6.542, 18.958], [6.262, 3.45, 17.936], [2.682, 1.259, 19.388], [5.462, 6.54, 20.139], [0.213, 2.338, 21.592], [5.284, 5.846, 23.79], [8.683, 5.252, 20.517], [5.598, 2.374, 21.934], [5.001, 5.562, 18.019], [3.597, 9.437, 23.749], [7.31, 10.361, 20.349], [10.259, 5.944, 21.951], [7.623, 7.624, 22.574], [3.621, 10.395, 20.755], [6.161, 1.125, 14.927], [0.074, 9.678, 16.252], [6.669, 4.847, 24.764], [0.214, 4.09, 16.512], [0.389, 7.546, 23.044], [5.516, 9.888, 23.73], [2.952, 8.596, 19.835], [6.716, 8.455, 20.841], [7.43, 2.712, 22.831], [6.163, 6.214, 22.023], [4.024, 2.598, 20.59], [5.975, 4.423, 20.236], [2.008, 2.509, 22.665], [3.702, 5.274, 20.172], [2.761, 0.58, 22.493], [6.082, 7.916, 23.901], [8.534, 4.753, 18.004], [6.898, 8.47, 17.641], [8.893, 8.526, 18.139], [6.402, 0.301, 22.113], [4.642, 4.132, 22.767], [2.634, 4.175, 17.967], [3.53, 6.577, 24.292], [2.89, 4.121, 21.664], [7.041, 10.359, 18.41], [9.702, 0.122, 18.008], [8.565, 9.303, 23.192], [9.909, 0.837, 22.636], [1.281, 0.695, 20.887], [8.921, 2.433, 24.87], [9.277, 7.573, 21.01], [1.857, 5.672, 22.258], [4.477, 1.323, 23.317], [9.375, 7.842, 15.623], [1.124, 8.441, 20.37], [8.199, 0.961, 23.751], [7.78, 0.023, 13.031], [10.339, 9.343, 21.747], [8.323, 4.088, 23.965], [9.28, 10.347, 20.089], [4.954, 8.222, 18.693], [6.819, 1.893, 20.277], [2.48, 7.704, 23.048], [1.475, 9.636, 22.797], [1.604, 5.795, 17.298], [0.18, 3.233, 18.408], [5.472, 8.816, 13.692], [0.201, 2.884, 14.02], [3.704, 6.587, 9.904], [7.993, 9.564, 15.969], [9.035, 1.888, 17.668], [6.067, 1.438, 17.127], [0.714, 8.232, 14.361], [9.609, 4.199, 14.913], [6.359, 3.366, 13.919], [4.065, 2.087, 18.129], [5.14, 2.864, 12.37], [4.376, 3.925, 18.795], [7.526, 7.011, 16.205], [3.796, 8.763, 16.966], [9.515, 2.775, 20.025], [1.209, 6.928, 12.766], [7.824, 3.996, 15.551], [9.868, 5.973, 14.572], [6.762, 9.946, 14.578], [8.445, 8.256, 13.767], [2.571, 7.479, 17.964], [5.268, 4.941, 15.378]]}, "structure_after_r2SCAN": {"cell_angstrom": [10.5, 10.5, 30.0], "elements": "Si O O Si Si Si Si O O Si Si O Si O O O O O O Si O O Si O O O O Si O Si O Si O O O O O O Si O O O Si O Si O Si Si O Si O Si Si O O Si O O O O O O O Si O Si O O O O O O O O O O Hf O O O O O O Hf Hf O Hf Hf Hf Hf O Hf O O Hf Hf Hf O O O O O O Hf Hf O O O O O O O Hf O O Hf O O O O O Hf O Hf O O O O O O O Hf O Hf O Hf Hf O O O Hf O Hf Hf O O Hg O O Hg O Ta Hg O O Ta O Ta O Hg O O Ta O O O", "tags": "1110011111001010100011011001101010001010101110000111001010011011011101011112112112111111121112112111212211211121221112212111221212211211211122111111111111111111111111", "positions_angstrom": [[1.115, 1.654, 13.236], [4.852, 4.831, 10.225], [4.586, 7.129, 15.956], [3.596, 3.694, 6.47], [5.059, 10.08, 8.29], [7.291, 7.066, 10.945], [4.155, 5.839, 15.086], [0.551, 1.245, 11.755], [8.559, 3.968, 13.114], [1.3, 9.503, 15.051], [6.963, 6.134, 8.057], [6.933, 4.547, 8.348], [0.427, 10.347, 10.972], [4.485, 0.013, 5.079], [3.763, 8.293, 11.754], [4.47, 0.942, 7.593], [2.543, 2.369, 13.007], [0.477, 1.61, 7.737], [4.698, 9.013, 7.142], [1.615, 8.083, 6.928], [4.07, 6.458, 13.539], [1.724, 5.806, 10.986], [4.222, 6.594, 6.423], [10.338, 5.88, 9.165], [7.855, 3.486, 10.63], [10.227, 4.294, 7.079], [6.672, 10.283, 8.456], [3.473, 9.741, 11.008], [5.955, 6.881, 11.837], [5.058, 1.201, 6.076], [8.38, 5.947, 11.315], [3.952, 9.093, 5.678], [10.112, 0.013, 9.59], [4.401, 7.62, 5.142], [2.312, 8.982, 5.719], [0.42, 6.954, 6.856], [0.554, 5.182, 19.028], [8.428, 6.353, 7.354], [4.41, 3.43, 9.559], [5.656, 6.439, 7.165], [1.904, 9.728, 10.647], [4.059, 3.789, 8.017], [3.78, 2.101, 11.99], [3.354, 2.584, 10.463], [7.152, 3.211, 9.233], [4.502, 2.638, 5.626], [7.608, 0.792, 7.557], [0.862, 3.185, 7.554], [8.03, 2.126, 8.429], [8.676, 9.07, 12.5], [1.26, 0.271, 14.069], [0.735, 4.856, 10.066], [9.959, 5.845, 7.595], [2.048, 3.235, 6.454], [10.188, 9.286, 11.943], [10.395, 0.1, 7.99], [6.841, 7.024, 9.39], [1.39, 3.783, 8.98], [3.802, 5.15, 5.821], [4.335, 9.63, 9.642], [3.921, 0.454, 11.921], [8.996, 0.065, 7.128], [2.65, 5.449, 15.468], [4.9, 7.62, 12.8], [0.916, 9.347, 7.729], [8.754, 4.383, 11.603], [5.737, 2.5, 9.49], [7.864, 8.541, 11.198], [6.688, 1.162, 6.241], [10.304, 4.147, 11.161], [2.917, 7.122, 7.337], [5.594, 9.402, 16.394], [3.913, 7.408, 21.34], [1.026, 1.106, 18.233], [3.091, 9.843, 18.237], [6.869, 0.063, 24.884], [6.828, 5.08, 16.884], [10.483, 6.615, 16.998], [8.799, 5.839, 23.244], [1.675, 2.966, 20.11], [2.811, 9.282, 15.542], [10.063, 3.799, 22.502], [7.166, 6.492, 18.682], [7.84, 3.478, 19.533], [9.345, 6.343, 18.939], [6.361, 3.286, 17.899], [2.794, 1.059, 19.35], [5.57, 6.322, 20.125], [0.32, 2.14, 21.563], [5.397, 5.64, 23.753], [8.766, 5.054, 20.488], [5.706, 2.175, 21.904], [5.063, 5.365, 17.949], [3.71, 9.231, 23.712], [7.449, 10.164, 20.342], [10.372, 5.738, 21.928], [7.736, 7.418, 22.538], [3.741, 10.186, 20.707], [6.306, 1.054, 14.919], [0.19, 9.544, 16.246], [6.781, 4.641, 24.728], [0.32, 3.935, 16.485], [0.501, 7.34, 23.008], [5.629, 9.682, 23.693], [3.08, 8.397, 19.808], [6.865, 8.252, 20.777], [7.543, 2.506, 22.794], [6.283, 6.009, 21.983], [4.137, 2.398, 20.552], [6.081, 4.231, 20.184], [2.121, 2.302, 22.628], [3.806, 5.069, 20.128], [2.873, 0.374, 22.456], [6.195, 7.71, 23.864], [8.635, 4.582, 17.979], [6.997, 8.284, 17.622], [9.011, 8.31, 18.054], [6.515, 0.095, 22.076], [4.755, 3.926, 22.73], [2.686, 3.951, 17.939], [3.643, 6.371, 24.256], [2.995, 3.914, 21.641], [7.235, 10.17, 18.39], [9.785, -0.038, 17.987], [8.678, 9.097, 23.155], [10.022, 0.631, 22.599], [1.42, 0.519, 20.854], [9.034, 2.226, 24.833], [9.413, 7.36, 20.96], [1.97, 5.465, 22.221], [4.59, 1.117, 23.28], [9.474, 7.695, 15.652], [1.266, 8.242, 20.352], [8.311, 0.755, 23.714], [7.943, -0.086, 13.072], [10.455, 9.133, 21.73], [8.436, 3.882, 23.929], [9.417, 10.145, 20.058], [5.067, 8.057, 18.653], [6.944, 1.692, 20.246], [2.593, 7.498, 23.011], [1.588, 9.429, 22.76], [1.734, 5.63, 17.29], [0.321, 3.066, 18.394], [5.56, 8.778, 13.668], [0.15, 2.654, 14.016], [3.724, 6.507, 10.151], [8.111, 9.429, 15.951], [9.126, 1.718, 17.623], [6.253, 1.264, 17.167], [0.775, 8.1, 14.367], [9.696, 4.044, 14.929], [6.45, 3.225, 13.877], [4.191, 1.898, 18.097], [5.115, 2.819, 12.373], [4.465, 3.732, 18.745], [7.627, 6.852, 16.161], [3.918, 8.614, 16.945], [9.635, 2.595, 19.982], [1.168, 6.735, 12.829], [7.925, 3.844, 15.554], [10.022, 5.804, 14.517], [6.871, 9.87, 14.597], [8.562, 8.076, 13.747], [2.704, 7.304, 17.926], [5.391, 4.813, 15.292]]}, "run_times": ["melt and quench of 2 cells with the learned potential PET-MAD, 64 runs (166 atoms): 2,967 to 5,848 s each on 4 vCPUs (AMD EPYC, Intel Xeon).", "r²SCAN relaxation, 120 runs (166 atoms): 178 to 1,209 s each on 16 vCPUs (AMD EPYC, Intel Xeon).", "HSE06 single point, 3 runs (166 atoms): 631 to 930 s each on 16 vCPUs (AMD EPYC, Intel Xeon)."]}